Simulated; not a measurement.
{"formula": "CaGa2S4", "space_group": "Cccm", "property": "vacancy", "of": {"defect": "S vacancy", "site": ["S", "8l", 0.227, 0.9187, 0], "charge": 0}, "method": {"name": "r²SCAN supercell, relaxed in a fixed cell", "program": "dft", "known_error": "In 25 pure metals the vacancy's energy was 0.3 eV from the measured one on average and up to 1.1 eV off, and five vacancies other than O's in compounds with a gap were 0.2 to 1.1 eV too low; no alloy or metallic compound was checked, and of magnetic compounds only two oxides, whose O vacancies were 0.3 and 0.9 eV too high."}, "notes": ["It is in a supercell of 70 atoms that repeats every 10.2 Å.", "In the compound the chemical potential of S is at most its element's, and wherever it is lower, the vacancy costs less by as much.", "Only the neutral defect was calculated, though in a crystal with a gap a charged one may cost less.", "An element's sites are numbered in the order in which the structure lists them.", "The remaining notes are on the crystal's structure and ground state.", "A real form can lie above another if it is made at high pressure or temperature. DFT can also misrank two forms, as r²SCAN puts rutile above anatase, and hcp Co above bcc.", "The gap in r²SCAN is typically 20 to 30% too narrow, by our tests."], "caution": "The crystal's structure or ground state is in some doubt; see the notes after the results.", "structure": {"cell": {"a": 6.01, "b": 10.151, "c": 10.178}, "sites": [["Ca", "4a", 0, 0, 0.25], ["Ga", "8l", 0.0015, 0.2661, 0], ["S", "8k", 0.25, 0.25, 0.1697], ["S", "8l", 0.227, 0.9187, 0]], "relaxed_in": "r²SCAN", "starting_structure": "a calculated one from the Materials Project"}, "values": {"formation_energy_with_its_atom_put_in_its_element_eV": 2.89, "the_same_with_no_atom_moved_eV": 3.62, "element_as": "orthorhombic S₈ (space group Fddd)", "change_of_net_moment_muB": 0.0}, "ground_state": {"method": "r²SCAN", "program": "dft", "energy_above_hull_meV_per_atom": 18, "magnetic_order": "none"}, "notes_on_the_results": {"notes": ["Of the sites that DFT relaxed, the cheapest is S2.", "Relaxing moves the nearest atoms: 2 Ga by 0.24 Å inwards on average. The only distance that shortens by 0.4 Å or more, to under 3.6 Å, is Ga–Ga, from 3.04 to 2.53 Å.", "The crystal's gap in r²SCAN is 3.06 eV, and the vacancy leaves 2.0 electrons in it, about 0.5 eV above the valence band. Its empty levels lie down to about 0.1 eV under the conduction band.", "A learned potential (PET-OMat) gave DFT its first guesses, and found no other low minimum by pushing the atoms around this vacancy. From the undistorted crystal, DFT reached the same energy. Also relaxed: S1, at the same energy (its largest move is Ga's 0.27 Å, its shortest new contact is Ga–Ga at 2.51 Å and its highest filled level lies about 0.5 eV above the valence band).", "The remaining notes are on the crystal's structure and ground state.", "The crystal lies 18 meV per atom above another structure of this formula, one from the Materials Project in space group Fddd."]}, "run_times": {"this_property": ["The learned potential PET-OMat, relaxations of a supercell with a vacancy (69 atoms, 2 defect positions): 61 s on 16 vCPUs (AMD EPYC).", "r²SCAN relaxation in a fixed cell, 4 runs (6 k-points): from 31 s (69 atoms, 5 steps) to 39 s (69 atoms, 8 steps) on 16 vCPUs (AMD EPYC), summing to 2.2 min.", "r²SCAN single point, 10 runs (69 atoms): from 21 s (6 k-points) to 79 s (6 k-points, spin-polarised) on 16 vCPUs (AMD EPYC), summing to 7.0 min.", "r²SCAN single point, 2 runs (14 atoms): 9 s (30 k-points) and 11 s (75 k-points) on 4 vCPUs (AMD EPYC).", "Together these used 2.8 vCPU-hours.", "Its runs, timed or not, include those on the perfect crystal, but not any shared ones behind its element's energy."]}}